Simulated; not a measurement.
{"title": "N in place of C, by its depth in H-covered 3C-SiC(001)-2×1", "sort": "surface segregation", "process": "epitaxy on 3C-SiC from the vapour, or its doping, pretreatment or contamination", "equation": "N (deep) + C (shallow) → N (shallow) + C (deep)", "surface": "H-covered 3C-SiC(001)-2×1: rows of dimers, eight to a cell, on the face that ends in Si. Each dangling bond bears H.", "series": [{"series": "surface segregation, as the dopant changes (its sublattice: C sites; crystal: 3C-SiC; face: (001)-2×1; cover: H)", "what_changes": "the dopant", "here": "N"}, {"series": "surface segregation, as its sublattice changes (dopant: N; crystal: 3C-SiC; face: (001)-2×1; cover: H)", "what_changes": "its sublattice", "here": "C sites"}], "method": {"slab": "The slab has 14 atomic layers, and was built at the bulk's r²SCAN+rVV10 lattice constants. Its lowest two layers are held, as is the underside's ending of H. The top's reconstruction and cover were chosen, and weren't tested against others. The dopant was relaxed from the lattice's sites, and from those with four neighbours in the lattice also with one bond stretched. No other form, such as an interstitial, was searched for. For this record DFT relaxed all but the 64 held atoms of the slab's 272 (Si₁₁₂C₁₁₁H₄₈N), in a periodic cell of 12.31 by 12.31 Å at 90° (1.52 nm²) that is 30 Å high.", "dft": "Plane-wave PAW DFT in our DFT code, with a cutoff of 510 eV (around which the plane waves fade out), a 2×2 mesh of k-points shifted from Γ by 0.5 and 0.5 of a step, Gaussian smearing of 0.02 eV and a dipole correction. Structures were converged on r²SCAN+rVV10's own forces, to 0.03 eV/Å unless a doubt says otherwise, by our optimiser, in which a learned potential only chooses the next point. Each energy is then a single point with a search for lower electronic states, magnetic ones included. The values in HSE06-D3(BJ), rev-vdW-DF2 and RPBE are such single points on r²SCAN+rVV10's structures, and not those methods' own minima or saddles. RPBE has no dispersion term, so can put a state that dispersion binds, as it does a large adsorbed molecule, far too high.", "search": "Each slab was relaxed by DFT from the built lattice, with no search for rebuilt forms, so a lower form may exist."}, "known_errors": ["This sort of step missed our check against measurements. Against 6 measured segregation enthalpies on Si(001) and Ge(001), r²SCAN+rVV10 was off by 0.29 eV on average (53% of their mean size), and too low in 4. On the same structures the error was 0.30 eV (53%) in HSE06-D3(BJ), 0.26 eV (47%) in rev-vdW-DF2, 0.28 eV (51%) in RPBE. Of 9 differences over 0.3 eV between those cases, r²SCAN+rVV10 had the right sign in 8, and was off by 0.39 eV (72%) on average. The references are all one laboratory's, from growth that may not have reached equilibrium, and no compound was checked.", "On our structures, mostly of non-metals, VASP's single points repeated 133 of r²SCAN+rVV10's barriers to 0.008 eV on average (1% of their mean size), and 159 reaction energies to 0.012 eV (1%). A finer k-mesh moved such values by under 0.01 eV on average (under 1%), and by 0.17 eV at most.", "Segregation energies can depend more on the k-mesh than that average, where the dopant gives a carrier. A dopant can also give its carrier to the surface's own states, and its energy then needn't have levelled off by the deep reference's layer.", "Energies are electronic ones, extrapolated to no smearing, with no zero-point, thermal or entropy terms and no spin–orbit coupling. They hold for this slab and coverage, and the slab's size wasn't varied for this case."], "values": [{"quantity": "segregation energy to the second atomic layer", "definition": "The neutral slab's energy with the N atom there, less that with it in the eighth atomic layer, so it's negative where the shallower site is favoured. There is one N atom to 152 Å² of the face, so neither state is the dilute bulk's. Where a layer has several such sites, the lowest counts.", "eV": {"r²SCAN+rVV10": 0.14, "HSE06-D3(BJ)": 0.13, "rev-vdW-DF2": 0.15, "RPBE": 0.17}, "agreement": "The slab's 3 methods with dispersion agree on the sign, and span 0.02 eV, or 14% of r²SCAN+rVV10's value. RPBE, without dispersion, has the same sign as r²SCAN+rVV10."}, {"quantity": "segregation energy to the fourth atomic layer (between the dimer rows)", "definition": "As for the value before, at this site.", "eV": {"r²SCAN+rVV10": 0.06, "HSE06-D3(BJ)": 0.04, "rev-vdW-DF2": 0.07, "RPBE": 0.1}, "agreement": "The slab's 3 methods with dispersion agree on the sign, and span 0.03 eV. RPBE, without dispersion, has the same sign as r²SCAN+rVV10."}, {"quantity": "segregation energy to the fourth atomic layer (under a dimer row)", "definition": "As for the value before, at this site.", "eV": {"r²SCAN+rVV10": 0.06, "HSE06-D3(BJ)": 0.04, "rev-vdW-DF2": 0.07, "RPBE": 0.09}, "agreement": "The slab's 3 methods with dispersion agree on the sign, and span 0.03 eV. RPBE, without dispersion, has the same sign as r²SCAN+rVV10."}, {"quantity": "segregation energy to the sixth atomic layer", "definition": "As for the value before, at this site.", "eV": {"r²SCAN+rVV10": -0.01, "HSE06-D3(BJ)": 0.01, "rev-vdW-DF2": -0.02, "RPBE": -0.03}, "agreement": "The slab's 3 methods with dispersion lie on both sides of zero, and span 0.03 eV."}], "notes": ["HSE06-D3(BJ)'s values are less sure, since the program warned of the state “N in the second atomic layer”, the state “N in the fourth atomic layer (between the dimer rows)”, the state “N in the fourth atomic layer (under a dimer row)”, the state “N in the sixth atomic layer” and the state “N in the eighth atomic layer” (gap may close)."], "states": {"about": "All of these are r²SCAN+rVV10's, unless a key names another method. An atom's number is its place in the cell, and a bonded neighbour is any atom within about 1.3 times the sum of the covalent radii, which at a saddle can be a mere contact. Bader's charges are left out where their basins were doubtful, and on a slab with covalent bonds between like atoms, where their signs can mislead. Löwdin's are on another scale, and are too positive by the electrons that their orbitals miss, as their mean shows. Atoms' moments are Hirshfeld's. A slab's gap and edges are those of the whole thin slab at its k-points, surface states and underside included, so they aren't the material's own. Those points omit Γ, so they can overstate even the slab's gap, and serve only to compare states. The dipole is the whole cell's, and is positive where its positive end is on top.", "each": [{"state": "N in the second atomic layer", "formula": "Si₁₁₂C₁₁₁H₄₈N", "forms_relaxed_by_dft": 2, "bonded_neighbours_Å": {"N23": "Si11 1.88, Si7 1.88, Si39 1.89, Si38 1.89"}, "loewdin_charges_e": {"N23": -0.86, "mean of all atoms": 0.04}, "moments_muB": {"cell": 0.99}, "gap_eV": {"r²SCAN+rVV10": 0.07, "HSE06-D3(BJ)": 0.17}, "band_edges_from_the_vacuum_eV": {"HSE06-D3(BJ)": {"highest_filled": -3.04, "lowest_empty": -2.87}}, "dipole_e_Å": -0.6, "positions_Å": "Si7 6.51 3.10 20.72; Si11 6.50 6.13 20.72; N23 6.21 4.62 19.66; Si38 4.60 4.62 18.67; Si39 7.74 4.62 18.56"}, {"state": "N in the fourth atomic layer (between the dimer rows)", "formula": "Si₁₁₂C₁₁₁H₄₈N", "forms_relaxed_by_dft": 2, "bonded_neighbours_Å": {"N58": "Si74 1.92, Si75 1.92, Si42 1.92, Si38 1.92"}, "loewdin_charges_e": {"N58": -0.86, "mean of all atoms": 0.04}, "moments_muB": {"cell": 0.96}, "gap_eV": {"r²SCAN+rVV10": 0.06, "HSE06-D3(BJ)": 0.16}, "band_edges_from_the_vacuum_eV": {"HSE06-D3(BJ)": {"highest_filled": -3.14, "lowest_empty": -2.98}}, "dipole_e_Å": -0.71, "positions_Å": "Si38 4.62 4.59 18.71; Si42 4.62 7.72 18.71; N58 4.62 6.16 17.59; Si74 3.07 6.16 16.46; Si75 6.17 6.16 16.46"}, {"state": "N in the fourth atomic layer (under a dimer row)", "formula": "Si₁₁₂C₁₁₁H₄₈N", "forms_relaxed_by_dft": 2, "bonded_neighbours_Å": {"N59": "Si43 1.89, Si39 1.89, Si76 1.91, Si75 1.91"}, "loewdin_charges_e": {"N59": -0.87, "mean of all atoms": 0.04}, "moments_muB": {"cell": 0.97}, "gap_eV": {"r²SCAN+rVV10": 0.06, "HSE06-D3(BJ)": 0.16}, "band_edges_from_the_vacuum_eV": {"HSE06-D3(BJ)": {"highest_filled": -3.15, "lowest_empty": -2.98}}, "dipole_e_Å": -0.71, "positions_Å": "Si39 7.69 4.60 18.60; Si43 7.69 7.71 18.60; N59 7.69 6.16 17.53; Si75 6.11 6.16 16.46; Si76 9.28 6.16 16.46"}, {"state": "N in the sixth atomic layer", "formula": "Si₁₁₂C₁₁₁H₄₈N", "forms_relaxed_by_dft": 2, "bonded_neighbours_Å": {"N87": "Si75 1.91, Si71 1.91, Si102 1.91, Si103 1.92"}, "loewdin_charges_e": {"N87": -0.87, "mean of all atoms": 0.04}, "moments_muB": {"cell": 1.0}, "gap_eV": {"r²SCAN+rVV10": 0.09, "HSE06-D3(BJ)": 0.19}, "band_edges_from_the_vacuum_eV": {"HSE06-D3(BJ)": {"highest_filled": -3.3, "lowest_empty": -3.11}}, "dipole_e_Å": -0.82, "positions_Å": "Si71 6.14 3.05 16.50; Si75 6.14 6.18 16.50; N87 6.15 4.62 15.40; Si102 4.59 4.62 14.29; Si103 7.72 4.62 14.30"}, {"state": "N in the eighth atomic layer", "formula": "Si₁₁₂C₁₁₁H₄₈N", "forms_relaxed_by_dft": 4, "bonded_neighbours_Å": {"N122": "Si139 1.91, Si138 1.91, Si106 1.91, Si102 1.91"}, "loewdin_charges_e": {"N122": -0.87, "mean of all atoms": 0.04}, "moments_muB": {"cell": 0.99}, "gap_eV": {"r²SCAN+rVV10": 0.08, "HSE06-D3(BJ)": 0.18}, "band_edges_from_the_vacuum_eV": {"HSE06-D3(BJ)": {"highest_filled": -3.34, "lowest_empty": -3.16}}, "dipole_e_Å": -0.94, "positions_Å": "Si102 4.62 4.59 14.32; Si106 4.62 7.72 14.32; N122 4.62 6.16 13.22; Si138 3.05 6.16 12.12; Si139 6.18 6.16 12.12"}]}, "run_times": ["r²SCAN+rVV10 relaxation in our DFT code, with the learned potential PET-MAD choosing the steps, 12 runs (272 atoms): 801 to 2,006 s each on 16 vCPUs (AMD EPYC 9755).", "r²SCAN+rVV10 single point in our DFT code, with a search for lower electronic states, 12 runs (272 atoms): 656 to 824 s each on 16 vCPUs (AMD EPYC 9755).", "rev-vdW-DF2 single point in our DFT code, with a search for lower electronic states, 5 runs (272 atoms): 372 to 734 s each on 16 vCPUs (AMD EPYC 9755, Intel Xeon 6975P-C).", "RPBE single point in our DFT code, with a search for lower electronic states, 5 runs (272 atoms): 356 to 708 s each on 16 vCPUs (AMD EPYC 9755).", "HSE06-D3(BJ) single point in our DFT code, with a search for lower electronic states, 5 runs (272 atoms): 32 to 33 s each on one H100."]}